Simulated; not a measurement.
{"formula": "Nb2V5W4", "space_group": "P-1", "property": "plasma frequency and Fermi velocity", "method": {"name": "r²SCAN", "program": "The DFT code and BoltzTraP2 26.3.1", "known_error": "In our tests on 28 metals, its plasma frequencies missed the measured ones by 13% in the median and were mostly too high, most of all in the magnets Fe and FeSn, at 1.7 and 2.6 times the measured."}, "notes": ["BoltzTraP2 interpolated the bands from 14964 irreducible k-points. The sums over the Fermi surface are at 300 K, without spin–orbit coupling. The plasma frequency is Drude's, unscreened. All electrons are taken to have one mean free path λ, which isn't calculated. Correlations that make electrons heavier are left out."], "structure": {"cell": {"a": 2.724, "b": 6.716, "c": 9.209, "alpha": 92.29, "beta": 95.25, "gamma": 97.59}, "sites": [["Nb", "2i", 0.0871, 0.8187, 0.4499], ["V", "1a", 0, 0, 0], ["V", "2i", 0.375, 0.2687, 0.8258], ["V", "2i", 0.4447, 0.0867, 0.2595], ["W", "2i", 0.1877, 0.6409, 0.9132], ["W", "2i", 0.2668, 0.4512, 0.3564]], "relaxed_in": "r²SCAN", "starting_structure": "a calculated one from the Alexandria database"}, "values": {"plasma_frequency_eV": 5.44, "rms_fermi_velocity_1e5_m_per_s": 4.14, "resistivity_times_mean_free_path_1e-16_ohm_m2": 7.83, "lowest_plasma_frequency_eV": 5.0, "highest_plasma_frequency_eV": 5.82, "resistivity_times_mean_free_path_along_best_axis_1e-16_ohm_m2": 6.64, "resistivity_times_mean_free_path_along_worst_axis_1e-16_ohm_m2": 9.52}, "ground_state": {"method": "r²SCAN", "program": "dft", "energy_above_hull_meV_per_atom": 80, "magnetic_order": "none"}, "notes_on_the_results": {"notes": ["The plasma frequency is 5.82 eV at 18° from [1−10], 5.48 at 29° from [110] and 5.00 at 3° from the normal to the ab plane, with a root mean square of 5.44. On their own k-mesh, these sums have 1.00 states per eV and atom at the Fermi level.", "The resistivity times λ is 6.64 × 10⁻¹⁶ Ω m² at 18° from a, 7.85 at 19° from the normal to the ac plane and 9.52 at 5° from c, with a harmonic mean of 7.83."]}, "run_times": {"this_property": ["r²SCAN single point with band energies, 26 runs (11 atoms, 280 k-points): from 20 s (bands at 1,037 k-points) to 86 s (bands at 1,151 k-points) on 16 vCPUs, summing to 14 min.", "BoltzTraP2, band interpolation and Boltzmann transport, 3 runs (11 atoms): from 6 s (11 bands, 256 irreducible k-points) to 17 s (11 bands, 1,822 irreducible k-points) on 4 vCPUs (Intel Xeon), summing to 30 s.", "BoltzTraP2, band interpolation and Boltzmann transport, 2 runs (11 atoms, 12 bands): 71 s (5,186 irreducible k-points) and 12 min (14,964 irreducible k-points) on 32 vCPUs.", "Together these used 11 vCPU-hours."]}}